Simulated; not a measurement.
{"formula": "K2FeSe2", "space_group": "Ibam", "property": "effective masses", "method": {"name": "r²SCAN+rVV10 without spin–orbit coupling or phonons, as the bare bands' conductivity masses, averaged over each edge's carriers at 300 K", "program": "The DFT code and BoltzTraP2 26.3.1", "known_error": "We have no test on magnets or on bands as narrow as its holes', whose masses depend strongly on the functional, and whose real carriers often hop as small polarons."}, "notes": ["A carrier's mass is the harmonic mean over directions.", "The distance to the next band is the least at one k-point, among the states within 0.1 eV of the edge.", "The moments are held in their order, which a real crystal may have lost at 300 K. Another order, even of nearly the same energy, can halve or double a heavy mass.", "Values are capped at 50 mₑ. A heavier mass is only rough, and the interpolation's noise can make it far too light.", "The remaining notes are on the crystal's structure and ground state.", "Without a U, the gap in r²SCAN+rVV10 of a compound with moments on an open d shell can be several times too narrow.", "r²SCAN+rVV10 can choose the wrong magnetic order, or give one to a crystal that really has none.", "r²SCAN puts the magnetic metals Cr, Fe and Co too low in energy beside many of their compounds, so this crystal's energy above the hull may be too high."], "structure": {"cell": {"a": 6.999, "b": 13.13, "c": 6.159}, "sites": [["K", "8j", 0.1664, 0.3542, 0], ["Fe", "4a", 0, 0, 0.25], ["Se", "8j", 0.1937, 0.1044, 0]], "relaxed_in": "r²SCAN+rVV10", "starting_structure": "a calculated one from the Open Quantum Materials Database"}, "values": {"electron_mass_mₑ": 2.9, "electron_masses_by_direction_mₑ": {"along c": 1.0, "along a": 15, "along b": "over 50"}, "electron_density_of_states_mass_mₑ": 4.2, "effective_density_of_conduction_states_at_300_K_per_cm3": 2.2e+20, "distance_to_the_next_conduction_band_of_its_spin_eV": 0.04, "hole_mass_mₑ": 21, "hole_masses_by_direction_mₑ": {"along c": 8.1, "along a": "over 50", "along b": "over 50"}, "hole_density_of_states_mass_mₑ": 16, "effective_density_of_valence_states_at_300_K_per_cm3": 1.6e+21, "distance_to_the_next_valence_band_of_its_spin_eV": 0.0}, "ground_state": {"method": "r²SCAN+rVV10", "program": "dft", "energy_above_hull_meV_per_atom": 11, "magnetic_order": "antiferromagnetic"}, "notes_on_the_results": {"notes": ["Electrons: 1.03 mₑ along c, 15.2 along a and 340 along b, with a harmonic mean of 2.89. Their density-of-states mass, with all bands and valleys, is 4.19 mₑ. At the edge's own wavevector, the next band of its spin lies 0.12 eV higher. Among the states within 0.1 eV of the edge, that vertical distance falls to about 0.04 eV.", "Holes: 8.06 mₑ along c, 56 along a and over 1700 along b, with a harmonic mean of 21.0. Their density-of-states mass, with all bands and valleys, is 15.7 mₑ. At the edge's own wavevector, the next band of its spin lies 0.10 eV lower. Among the states within 0.1 eV of the edge, that vertical distance falls to zero.", "The magnetic cell is twice as large as the crystal's primitive cell. That folds the bands, so the next band can be the same one, brought from another wavevector."]}, "run_times": {"this_property": ["r²SCAN+rVV10 single point with band energies, 7 runs (20 atoms, 64 k-points, spin-polarised): from 18 s (bands at 1 k-point) to 2.3 min (bands at 168 k-points) on 16 vCPUs, summing to 8.8 min.", "BoltzTraP2, band interpolation and Boltzmann transport (20 atoms, 16 bands, 425 irreducible k-points): 10 s on 4 vCPUs (AMD EPYC).", "Together these used 2.4 vCPU-hours."]}}